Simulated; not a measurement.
{"reaction": "Pb(OiPr)2 → Pb(OiPr) + OiPr", "what": "Loss of OiPr from diisopropoxolead as a radical, in the gas", "ligands": {"OiPr": "isopropoxo"}, "about": "Each species is calculated as one uncharged molecule in vacuum, in its lowest form found, whatever its form in a real solid, liquid or vapour. Molecules are chosen to fill series, and some have never been made.", "series": ["Loss of OiPr from M(OiPr)2 as a radical, in the gas", "Loss of X from PbX2 as a radical, in the gas"], "method": {"program": "The DFT code, in Gaussian basis sets, with all electrons and scalar relativity (X2C).", "structures": "Shapes, conformers and spins were searched with the learned potential OrbMol-v2. The lowest few of each spin were then relaxed in PBE0-D3(BJ), which also gave the harmonic vibrations. That used x2c-TZVPPall on C and H, and the energies' basis on other atoms.", "energies": "Single points on those structures, each with a search for lower electronic states, in x2c-TZVPPall (quadruple zeta from K on) with added diffuse functions, and with no counterpoise correction. Open shells are unrestricted, and so is a singlet where that lowers it. Each species has the spin that is lowest in ωB97M-V, which is the main method. ωB97M(2) is a double hybrid.", "CCSD(T)": "On restricted Hartree–Fock orbitals, in x2c-TZVPPall, plus MP2's change on going to x2c-QZVPPall with added diffuse functions. Hf to Hg instead have cc-pwCVTZ-PP and cc-pwCVQZ-PP, with core potentials. The valence is correlated, with any shells just under it, and the rest is frozen. It isn't extrapolated to a complete basis.", "thermal_terms": "An ideal gas at 1 bar, of rigid rotors with PBE0-D3(BJ)'s unscaled harmonic vibrations. The entropy of modes under about 100 cm⁻¹ is damped by Grimme's formula. Only one conformer counts, so entropies and free energies of floppy molecules are rough. All the methods share these terms, and the spin–orbit shift.", "charges_and_bond_orders": "Intrinsic charges and spin populations come from the DFT code's own form of intrinsic atomic orbitals, and bond orders are Wiberg–Mayer indices in similar orbitals.", "spin_orbit_coupling": "Its shift is that of self-consistent two-component PBE0, in a triple-zeta basis with spin–orbit core potentials on heavy atoms. A light degenerate radical has its first-order lowering instead, and a free F, Cl or Br atom has its hydride's shift plus that lowering (an atom's from the DFT code's built-in PBE atom)."}, "check_against_measurements": "This reaction counts as unchecked, as the check had too few cases like it. On 36 measured main-group bond enthalpies (nearly all to H, halogens or alkyls, and none of them to Ga or In), ωB97M-V is off by a mean of 10 kJ/mol (3.1%), and passes the marks that were set beforehand.", "check_of_the_search": "Of 139 random reactions that were searched again, with 2.5 times the effort and other random starts, 0 of 263 species and 2 of 32 saddles came out over 4 kJ/mol lower. The largest fall in a barrier was 41 kJ/mol (13%). The reaction enthalpies moved by a mean of 0.1 kJ/mol (0.04%). That leaves out 1 whose repeat hadn't ended.", "products_less_reactants": {"enthalpy_at_298_K_kJ_per_mol": {"ωB97M-V": 275.1, "PBE0-D3(BJ)": 264.8, "r²SCAN-D4": 267.0, "ωB97M(2)": 287.0, "CCSD(T)": 287.7}, "agreement": "The 5 values agree on its sign. They span 23 kJ/mol, or 8% of ωB97M-V's.", "its_parts_kJ_per_mol": {"ωB97M-V electronic energy": 322.7, "spin–orbit shift": -38.7, "PBE0-D3(BJ) zero-point energy": -8.3, "heating to 298 K": -0.6}, "PBE0-D3(BJ)_entropy_at_298_K_J_per_mol_K": 180, "ωB97M-V_Gibbs_energy_at_1_bar_kJ_per_mol": {"298 K": 222, "500 K": 182, "700 K": 142}, "D3(BJ)_dispersion's_part_of_PBE0's_value_kJ_per_mol": 11.7}, "the_broken_bond_in_PBE0-D3(BJ)": {"ligand": "OiPr", "distances_Å": {"Pb–O": 2.09}, "bond_order": 0.79, "relaxed_force_constant_N_per_m": 241, "ligand's_intrinsic_charge_e": -0.5, "ligand's_Bader_charge_e": -0.63, "electronic_energy_to_part_the_unrelaxed_fragments_kJ_per_mol": 318, "their_relaxation_afterwards_kJ_per_mol": {"the rest": -1, "the ligand": -6}}, "ceilings_on_the_rate": {"method": "A rough ceiling, as no path was searched: the equilibrium constant, times the rate at which the two products would rejoin if every collision of hard spheres 5 Å across did so, and at most kT/h. A barrier to rejoining, a change of spin or the need to line up makes the real rate lower, perhaps by powers of ten. It's the forward rate alone, in the high-pressure limit, so a small molecule at a reactor's pressure can be far slower, and a surface far faster. The rates aren't checked against measurements, and an error of 10 kJ/mol changes one 8-fold at 300 °C. The methods share their entropies, whose error can be tenfold too, and isn't in the spread.", "200 °C": {"log10_of_the_rate_per_s": {"ωB97M-V": -10.9, "PBE0-D3(BJ)": -9.8, "r²SCAN-D4": -10.0, "ωB97M(2)": -12.3, "CCSD(T)": -12.3}, "spread_across_methods_in_powers_of_ten": 2.5, "in_ωB97M-V": {"set_by": "the products' parting", "ΔH_kJ_per_mol": 273, "log10_of_the_prefactor_of_exp(−ΔH/RT)_per_s": 19.2}}, "300 °C": {"log10_of_the_rate_per_s": {"ωB97M-V": -5.6, "PBE0-D3(BJ)": -4.6, "r²SCAN-D4": -4.8, "ωB97M(2)": -6.7, "CCSD(T)": -6.7}, "spread_across_methods_in_powers_of_ten": 2.1, "in_ωB97M-V": {"set_by": "the products' parting", "ΔH_kJ_per_mol": 272, "log10_of_the_prefactor_of_exp(−ΔH/RT)_per_s": 19.2}}, "400 °C": {"log10_of_the_rate_per_s": {"ωB97M-V": -1.8, "PBE0-D3(BJ)": -1.0, "r²SCAN-D4": -1.2, "ωB97M(2)": -2.7, "CCSD(T)": -2.8}, "spread_across_methods_in_powers_of_ten": 1.8, "in_ωB97M-V": {"set_by": "the products' parting", "ΔH_kJ_per_mol": 271, "log10_of_the_prefactor_of_exp(−ΔH/RT)_per_s": 19.2}}}, "species": [{"species": "Pb(OiPr)2", "name": "diisopropoxolead", "formula": "C6H14O2Pb", "spin": "singlet", "spins_tried": ["singlet", "triplet"], "starts_relaxed": {"by the learned potential": 38, "by DFT, until clearly higher": 6}, "in_PBE0-D3(BJ)": {"bonds_to_the_centre": [{"ligand": "OiPr", "count": 1, "distances_Å": {"Pb–O": 2.09}, "bond_order": 0.79, "relaxed_force_constant_N_per_m": 241, "ligand's_intrinsic_charge_e": -0.5}, {"ligand": "OiPr", "count": 1, "distances_Å": {"Pb–O": 2.067}, "bond_order": 0.86, "relaxed_force_constant_N_per_m": 258, "ligand's_intrinsic_charge_e": -0.47}], "angles_degrees": {"O–Pb–O": [94]}, "centre's_charge_e": {"intrinsic": 0.96, "Bader": 1.23}, "dipole_moment_D": 2.7, "highest_filled_level_eV": -7.11, "orbital_gap_eV": 5.07, "zero_point_energy_kJ_per_mol": 510.5, "entropy_at_298_K_J_per_mol_K": 487, "strongest_harmonic_infrared_bands_[cm⁻¹,km/mol]": [[996, 128], [1153, 214], [1162, 93], [3042, 97], [3126, 153]], "atoms_Å": "Pb 0.000 0.000 0.000; C 3.592 1.958 -0.119; C 2.472 1.644 0.857; C 2.949 1.715 2.297; O 1.971 0.357 0.595; H 4.389 1.220 -0.015; H 3.227 1.918 -1.147; H 4.010 2.951 0.061; H 1.685 2.409 0.725; H 2.129 1.499 2.984; H 3.349 2.704 2.534; H 3.734 0.973 2.462; C 1.091 -4.145 0.675; C 1.451 -2.740 0.230; C 2.360 -2.749 -0.987; O 0.251 -2.051 -0.060; H 1.986 -4.713 0.936; H 0.568 -4.670 -0.128; H 0.435 -4.112 1.545; H 1.985 -2.235 1.045; H 1.847 -3.212 -1.833; H 3.276 -3.310 -0.787; H 2.641 -1.729 -1.255"}}, {"species": "Pb(OiPr)", "name": "isopropoxolead", "formula": "C3H7OPb", "spin": "doublet", "⟨S²⟩_in_ωB97M-V": 0.753, "spins_tried": ["doublet", "quartet"], "starts_relaxed": {"by the learned potential": 50, "by DFT, until clearly higher": 4}, "in_PBE0-D3(BJ)": {"bonds_to_the_centre": [{"ligand": "OiPr", "count": 1, "distances_Å": {"Pb–O": 2.079}, "bond_order": 0.9, "relaxed_force_constant_N_per_m": 254, "ligand's_intrinsic_charge_e": -0.46}], "centre's_charge_e": {"intrinsic": 0.46, "Bader": 0.62}, "centre's_intrinsic_spin_population": 1.0, "dipole_moment_D": 1.74, "highest_filled_level_eV": -4.5, "orbital_gap_eV": 1.99, "zero_point_energy_kJ_per_mol": 254.2, "entropy_at_298_K_J_per_mol_K": 367, "strongest_harmonic_infrared_bands_[cm⁻¹,km/mol]": [[585, 51], [999, 98], [1156, 159], [3042, 48], [3125, 106]], "atoms_Å": "Pb 0.000 0.000 0.000; C 2.466 -3.242 0.623; C 2.506 -1.851 0.016; C 3.912 -1.279 0.016; O 1.660 -1.000 0.753; H 3.120 -3.928 0.079; H 1.450 -3.641 0.598; H 2.791 -3.202 1.665; H 2.162 -1.921 -1.030; H 4.276 -1.188 1.042; H 3.921 -0.287 -0.438; H 4.598 -1.921 -0.541"}}, {"species": "OiPr", "name": "isopropoxyl radical", "formula": "C3H7O", "smiles": "CC(C)[O]", "spin": "doublet", "⟨S²⟩_in_ωB97M-V": 0.754}], "run_times": ["search over shapes, conformers and spins, with the learned potential OrbMol-v2, 3 runs (11 to 23 atoms): 14 to 219 s each on 4 vCPUs (AMD EPYC).", "PBE0-D3(BJ) relaxations and vibrations, in the DFT code, 2 runs (12 to 23 atoms): 400 to 1,089 s each on 8 vCPUs (AMD EPYC).", "single points in four functionals, with PBE0's charges and bond orders, in the DFT code, 2 runs (12 to 23 atoms): 144 to 226 s each on 8 vCPUs (AMD EPYC).", "PBE0-D3(BJ) relaxations and vibrations, in the DFT code (11 atoms): 35 s on 4 vCPUs (AMD EPYC).", "single points in four functionals, with PBE0's charges and bond orders, in the DFT code (11 atoms): 49 s on 4 vCPUs (AMD EPYC).", "PBE0 single points without and with spin–orbit coupling, in the DFT code (23 atoms): 18 s on 8 vCPUs (AMD EPYC).", "CCSD(T) in a triple-zeta basis, and MP2 in a quadruple-zeta one, in the DFT code (23 atoms): 23 s on one H200.", "PBE0 single points without and with spin–orbit coupling, in the DFT code, 2 runs (11 to 12 atoms): 33 to 64 s each on 4 vCPUs (AMD EPYC).", "CCSD(T) in a triple-zeta basis, and MP2 in a quadruple-zeta one, in the DFT code (12 atoms): 448 s on 16 vCPUs (AMD EPYC).", "CCSD(T) in a triple-zeta basis, and MP2 in a quadruple-zeta one, in the DFT code (11 atoms): 95 s on 8 vCPUs (AMD EPYC).", "PBE0-D3(BJ) single points of the two unrelaxed fragments, in the DFT code (12 atoms): 21 s on 8 vCPUs (AMD EPYC)."]}